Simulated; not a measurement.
{"formula": "(BIBr2)(BI3)", "space_group": "Pm", "property": "relaxed structure and formation energy", "method": {"name": "r²SCAN+rVV10", "program": "our DFT code", "known_error": "On crystals of molecules or chains in our tests, it missed measured formation enthalpies by 0.07 eV per atom and volumes by 3% on average. Its competing phases and elements may have used any of our builds. Put on one zero, their energies agreed within 0.13 meV per atom in nine of ten, but about one magnetic run in fifty ended in another state."}, "notes": ["The values with spin–orbit coupling rest on a further run, with no atom moved. All the others leave it out. In our tests on six compounds, our DFT code and VASP differed by 0.01 eV per atom on average in the coupling's effect on the formation energy.", "The hull is built from a list of measured and predicted phases of these elements, in the same method. Most of those were relaxed by a learned potential and then loosely by DFT, which in a few left the potential's cell as it was.", "The cohesive energy is relative to free atoms, and not to free molecules.", "A label such as B1 counts that element's sites, in the structure's order.", "Our list of phases has no other structure of this formula, so none was compared.", "In a crystal of molecules, the gap in r²SCAN+rVV10 was typically 35 to 45% narrower than by G₀W₀ in our tests.", "With spin–orbit coupling a gap in r²SCAN+rVV10 is usually too narrow, so it needn't be nearer the real one than the gap without."], "values": {"formation_energy_eV_per_atom": -0.223, "energy_above_hull_meV_per_atom": 8, "cohesive_energy_eV_per_atom": 2.9, "band_gap_eV": 2.85, "gap_is_direct": false, "least_direct_gap_eV": 3.09, "density_g_per_cm3": 3.97, "volume_Å3_per_atom": 35.99, "magnetic_order": "none", "formation_energy_with_spin_orbit_eV_per_atom": -0.212, "band_gap_with_spin_orbit_eV": 2.74, "least_direct_gap_with_spin_orbit_eV": 2.82, "dimensions_of_bonding": 0, "is_polar": true, "nearest_neighbours_Å": {"B–Br": 1.9, "B–I": 2.12}, "neighbours": {"B1": "3 I at 2.12 Å", "B2": "2 Br at 1.90 Å (120° apart) and 1 I at 2.12 Å", "I1, I2, I3 and I4": "1 B at 2.12 Å", "Br1 and Br2": "1 B at 1.90 Å"}, "lowest_mixture_of_other_formulas": [{"formula": "BI3", "space_group": "P6_3/m", "share_of_atoms": 0.667, "formation_energy_eV_per_atom": -0.069, "structure_is_from": "the Materials Project"}, {"formula": "BBr3", "space_group": "P6_3/m", "share_of_atoms": 0.333, "formation_energy_eV_per_atom": -0.555, "structure_is_from": "the Materials Project"}], "energy_above_that_mixture_meV_per_atom": 8}, "structure": {"cell": {"a": 6.841, "b": 7.053, "c": 6.881, "beta": 119.87}, "sites": [["B", "1a", 0, 0, 0], ["B", "1b", 0.3349, 0.5, 0.6722], ["I", "1a", -0.0156, 0, 0.685], ["I", "1a", 0.317, 0, 0.299], ["I", "1a", 0.6979, 0, 0.0149], ["I", "1b", 0.0155, 0.5, 0.3755], ["Br", "1b", 0.3524, 0.5, 0.9573], ["Br", "1b", 0.6031, 0.5, 0.6534]], "relaxed_in": "r²SCAN+rVV10", "before_relaxation": {"source": "a calculated one from the Open Quantum Materials Database", "space_group": "Pm", "cell": {"a": 7.102, "b": 8.349, "c": 7.111, "beta": 119.44}, "sites": [["B", "1a", 0, 0, 0], ["B", "1b", 0.3403, 0.5, 0.6741], ["I", "1a", 0.0006, 0, 0.7008], ["I", "1a", 0.298, 0, 0.2964], ["I", "1a", 0.7016, 0, 0.0031], ["I", "1b", 0.0424, 0.5, 0.3776], ["Br", "1b", 0.34, 0.5, 0.9428], ["Br", "1b", 0.6086, 0.5, 0.6724]]}}, "notes_on_the_results": {"notes": ["DFT reaches this structure both by itself and after a learned potential has taken the relaxation's first steps. No distortion of lower symmetry was looked for, except any that an order of spins or orbitals brings, so the crystal may be unstable against one.", "The strongest bonds, judged by their lengths, form separate BI₃ and BIBr₂ groups, and the shortest contact between those is I–I at 3.96 Å. That joins two of one kind of part, and not parts of different kinds.", "The formation energy is relative to α-rhombohedral B, solid I₂ and solid Br₂.", "No moments survive from a start with parallel spins.", "The band gap is indirect, from a point near k = (0.65, 0, −0.32) to a point near k = (0, 0.33, 0). The least direct gap lies at the zone-boundary point k = (0, 0.5, 0). Here k is in the reciprocal axes of the conventional cell."]}, "run_times": {"relaxation_and_ground_state": ["The learned potential PET-MAD, first guess at the structure, which DFT may not use (8 atoms): 13 s on 4 vCPUs (AMD EPYC).", "Our DFT code, r²SCAN+rVV10 single point, 3 runs (8 atoms): from 10 s (3×3×3 k-mesh) to 36 s (32 k-points, spin-polarised) on 4 vCPUs (Intel Xeon), summing to 76 s.", "Our DFT code, r²SCAN+rVV10 relaxation, 3 runs (8 atoms): from 17 s (3×3×3 k-mesh, 2 steps) to 42 s (32 k-points, 7 steps) on 4 vCPUs (Intel Xeon), summing to 95 s.", "Our DFT code, r²SCAN+rVV10 relaxation (8 atoms, 128 k-points, 2 steps): 10 s on 16 vCPUs (Intel Xeon).", "Our DFT code, r²SCAN+rVV10 single point with band energies (8 atoms, 32 k-points, bands at 85 k-points): 21 s on 16 vCPUs (Intel Xeon).", "Our DFT code, r²SCAN+rVV10 single point with band energies (8 atoms, 32 k-points, bands at 26 k-points): 22 s on 4 vCPUs (Intel Xeon).", "Our DFT code, r²SCAN+rVV10+SOC single point with band energies, 2 runs (8 atoms, 3×3×3 k-mesh): 20 s (with a search for the band edges over many further k-points) and 22 s (bands at 14 k-points) on 16 vCPUs (Intel Xeon).", "Together these used 33 vCPU-minutes."]}}